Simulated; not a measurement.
{"formula": "ErMnNi4", "space_group": "F-43m", "property": "plasma frequency and Fermi velocity", "method": {"name": "r²SCAN", "program": "Our DFT code and BoltzTraP2 26.3.1", "known_error": "In our tests on 28 metals, its plasma frequencies missed the measured ones by 13% in the median and were mostly too high, most of all in the magnets Fe and FeSn, at 1.7 and 2.6 times the measured."}, "notes": ["BoltzTraP2 interpolated the bands from 104 irreducible k-points. The sums over the Fermi surface are at 300 K, without spin–orbit coupling. The plasma frequency is Drude's, unscreened. All electrons are taken to have one mean free path λ, which isn't calculated. Correlations that make electrons heavier are left out.", "These are the figures of the magnetic order that is given, and can change much with that order.", "The remaining notes are on the crystal's structure and ground state.", "Er is calculated as trivalent, with its 4f electrons held in the core, so their moment and levels are left out. Its PAW file is pslibrary's, regenerated with an added f projector that was set by agreement with VASP.", "r²SCAN can give a metal moments that are too large, or that the real one lacks, and can choose the wrong order."], "structure": {"cell": {"a": 6.842}, "sites": [["Er", "4a", 0, 0, 0], ["Mn", "4c", 0.25, 0.25, 0.25], ["Ni", "16e", 0.624, 0.624, 0.624]], "relaxed_in": "r²SCAN", "starting_structure": "a calculated one from the Materials Project"}, "values": {"plasma_frequency_eV": 3.68, "rms_fermi_velocity_1e5_m_per_s": 2.78, "resistivity_times_mean_free_path_1e-16_ohm_m2": 12.2, "spin_polarisation_of_current_percent": -8}, "ground_state": {"method": "r²SCAN", "program": "our DFT code", "energy_above_hull_meV_per_atom": 8, "magnetic_order_without_4f_moments": "ferromagnetic"}, "notes_on_the_results": {"notes": ["The mean plasma frequency is 2.50 eV for the majority spin and 2.71 eV for the minority spin, which add in squares. In these sums the two spins have 0.12 and 0.78 states per eV and atom, with root-mean-square velocities of 5.25 and 2.19 × 10⁵ m/s. With one relaxation time, the current's spin polarisation is 8%, in favour of the minority spin."]}, "run_times": {"this_property": ["Our DFT code, r²SCAN single point with band energies, 2 runs (6 atoms, 10×10×10 k-mesh, spin-polarised): 21 s (bands at 45 k-points) and 26 s (bands at 104 k-points) on 4 vCPUs (AMD EPYC).", "Our DFT code, r²SCAN single point with band energies (6 atoms, 10×10×10 k-mesh, bands at 320 k-points, spin-polarised): 18 s on 16 vCPUs (AMD EPYC).", "BoltzTraP2, band interpolation and Boltzmann transport, 2 runs (6 atoms, 11 bands): 9 s (45 irreducible k-points) and 11 s (104 irreducible k-points) on 4 vCPUs (Intel Xeon).", "Together these used 9.3 vCPU-minutes."]}}